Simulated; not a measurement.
{"series": "Pairs of a vacancy of Cd with a defect on a site of Cd in zinc-blende CdTe, at the charge -2", "what_changes": "the partner", "about": "These values are gathered from the members' own records, and the series may have further members that aren't given here. A pair of members is compared in the methods that have both. The methods disagree on it if two put it in opposite orders, each by more than any stated margin, and it's otherwise too close to tell if one is within that margin. Signs are counted likewise. A percentage is null where the mean size is within the margin. Agreement between methods doesn't show that they're right.", "quantities": [{"quantity": "the relaxation volume with the Fermi level tied to the valence band's edge, in Å³", "methods_and_checks": ["Plane-wave PAW DFT, from supercells' stresses, with each method on its own lattice. Against measurements, and as a share of their mean size, HSE06 missed the volumes of 12 dopants in Si, Ge, GaAs and diamond by 20% on average, the pressure shifts of 16 levels in Si, Ge, GaAs and InP by 19%, and the traceless dipoles of 6 defects in Si and diamond by 26%, with every clear sign right. Most of those levels' shifts are largely the band's own. No other host was checked, and so no oxide or nitride."], "members": [{"member": "Ag on a site of Cd", "HSE06": -29.0, "DD-r²SCAN": -31.1, "r²SCAN": -34.7}, {"member": "a vacancy of Cd", "HSE06": -34.8, "DD-r²SCAN": -37.3, "r²SCAN": -39.6}], "agreement": {"margin": 0.7, "all methods": {"on_each_member's_sign": {"agree": 2, "disagree": 0}, "on_each_pair's_order": {"agree": 1, "disagree": 0}}, "DD-r²SCAN against HSE06": {"on_each_member's_sign": {"agree": 2, "disagree": 0}, "on_each_pair's_order": {"agree": 1, "disagree": 0}, "mean_difference": -2.3, "mean_absolute_difference_as_percent_of_the_mean_size": 7.2, "mean_absolute_difference_in_changes_between_members_as_percent_of_their_mean_size": 6.9}, "r²SCAN against HSE06": {"on_each_member's_sign": {"agree": 2, "disagree": 0}, "on_each_pair's_order": {"agree": 1, "disagree": 0}, "mean_difference": -5.25, "mean_absolute_difference_as_percent_of_the_mean_size": 16.5, "mean_absolute_difference_in_changes_between_members_as_percent_of_their_mean_size": 15.5}}}]}